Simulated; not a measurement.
{"formula": "GaV4Se8", "space_group": "F-43m", "property": "relaxed structure and formation energy", "method": {"name": "r²SCAN", "program": "dft", "known_error": "On magnetic metals in our tests, it missed measured formation enthalpies by 0.08 eV per atom and volumes by 2% on average. Its competing phases and elements may have used any of our builds. Put on one zero, their energies agreed within 0.13 meV per atom in nine of ten, but about one magnetic run in fifty ended in another state."}, "notes": ["A learned potential took the relaxation's first steps, and DFT finished it. No distortion of lower symmetry was looked for, except any that an order of spins or orbitals brings, so the crystal may be unstable against one.", "The hull is built from a list of measured and predicted phases of these elements, in the same method. Most of those were relaxed by a learned potential and then loosely by DFT, which in a few left the potential's cell as it was.", "In our tests the cohesive energies of 22 transition metals missed by 0.4 eV per atom on average, and a compound carries its elements' errors in proportion.", "A label such as Se1 counts that element's sites, in the structure's order.", "The formation energy is relative to α-Ga, bcc V and trigonal Se.", "Our list of phases has no other structure of this formula, so none was compared.", "r²SCAN can give a metal moments that are too large, or that the real one lacks, and can choose the wrong order."], "caution": "Some of these results are doubtful; see the notes after them.", "structure": {"cell": {"a": 10.202}, "sites": [["Ga", "4a", 0, 0, 0], ["V", "16e", 0.396, 0.396, 0.396], ["Se", "16e", 0.1365, 0.1365, 0.1365], ["Se", "16e", 0.6307, 0.6307, 0.6307]], "relaxed_in": "r²SCAN", "before_relaxation": {"source": "a measured one from the Crystallography Open Database", "space_group": "F-43m", "cell": {"a": 10.135}, "sites": [["Ga", "4a", 0, 0, 0], ["V", "16e", 0.3966, 0.3966, 0.3966], ["Se", "16e", 0.1363, 0.1363, 0.1363], ["Se", "16e", 0.6322, 0.6322, 0.6322]]}}, "values": {"formation_energy_eV_per_atom": -0.918, "energy_above_hull_meV_per_atom": 1, "cohesive_energy_eV_per_atom": 4.13, "band_gap_eV": 0.0, "states_at_fermi_level_per_eV_per_atom": 0.06, "unenhanced_sommerfeld_coefficient_mJ_per_K2_per_mol_of_atoms": 0.15, "density_g_per_cm3": 5.66, "volume_Å3_per_atom": 20.42, "magnetic_order": "ferromagnetic", "kind_of_order_is_decided_in_this_method": true, "net_moment_μB_per_formula_unit": 5.0, "dimensions_of_bonding": 3, "is_polar": false, "nearest_neighbours_Å": {"Ga–Se": 2.41, "V–Se": 2.43}, "neighbours": {"Ga": "4 Se at 2.41 Å [GaSe₄ tetrahedron]", "V": "6 Se (3 at 2.43 and 3 at 2.69 Å) and 3 V at 3.00 Å [VSe₆ octahedron, uneven bonds, angles 75 to 102°]", "Se1": "1 Ga at 2.41 Å and 3 V at 2.69 Å", "Se2": "3 V at 2.43 Å"}, "lowest_mixture_of_other_formulas": [{"formula": "V5Se8", "space_group": "C2/m", "share_of_atoms": 0.793, "formation_energy_eV_per_atom": -0.98, "structure_is_from": "the Materials Project"}, {"formula": "Ga2Se3", "space_group": "Cc", "share_of_atoms": 0.192, "formation_energy_eV_per_atom": -0.704, "structure_is_from": "the Materials Project"}, {"formula": "V2Se9", "space_group": "C2/c", "share_of_atoms": 0.015, "formation_energy_eV_per_atom": -0.478, "structure_is_from": "the Materials Project"}], "energy_above_that_mixture_meV_per_atom": 1}, "measured": ["Measured at an unlisted temperature: a = 10.135 Å (Haeuseler et al., International Journal of Inorganic Materials 3, 409, 2001; COD 1526225). The relaxed volume is 2.0% larger. In the measured cell, the relaxed fractional coordinates put every atom within 0.03 Å of its measured place.", "The measured band gap is 0.175 eV, rising to 0.21 eV on cooling, at 300 K, from the optical conductivity's edge, on a single crystal, taken here to be of the form with space group F-43m (Reschke et al., arXiv:1912.11079, 2019).", "A measured gap includes the effects of vibrations and of spin–orbit coupling, which usually narrow it, and an optical one is lower again by the exciton's binding. Where the gap is indirect, a value that isn't said to be direct or indirect may be the lowest direct gap.", "Measured: band gap 0.17 eV (cubic lacunar spinel, single crystal, 300 K, infrared reflectivity).", "Measured on GaV4Se8 (rhombohedral distorted lacunar spinel, R3m): saturation moment per atom 0.06538 μB (1.8 K, SQUID magnetometry).", "Measured: volume 20.02 Å³/atom (diffraction)."], "notes_on_the_results": {"notes": ["The states at the Fermi level are averaged over about 0.1 eV. Its bands overlap so little that this average may be what gives it most of them, so they and the Sommerfeld coefficient are only rough.", "Through its 4 Se, Ga shares corners with 12 V. Through its 6 Se, V shares edges with 6 V, and corners with 3 Ga.", "The relaxed crystal is itself among the listed phases, one from the Materials Project, and the Materials Project or the COD lists a sample in its space group.", "The V ions lie on a symmetry axis and, by a rough count from the net moment, may have their d level partly filled, and no run started from a Jahn–Teller distortion that alternates from ion to ion. So r²SCAN could have missed a gap that needs such a distortion, or an order of the orbitals or charges.", "Any gap is under 0.05 eV, as the valence and conduction bands touch or nearly do. They are at most 0.02 eV apart.", "Its bands, in r²SCAN, touch or overlap only slightly, and that functional can close a real gap."]}, "run_times": {"relaxation_and_ground_state": ["r²SCAN single point, 4 runs (13 atoms): from 23 s (6×6×6 k-mesh, light settings) to 45 s (6×6×6 k-mesh, spin-polarised, light settings) on 4 vCPUs (AMD EPYC), summing to 2.2 min.", "r²SCAN single point, 7 runs (spin-polarised): from 15 s (13 atoms, 432 k-points) to 61 s (26 atoms, 192 k-points) on 16 vCPUs (AMD EPYC), summing to 3.9 min.", "r²SCAN relaxation, 3 runs (spin-polarised): from 16 s (13 atoms, 6×6×6 k-mesh, 6 steps) to 2.0 min (26 atoms, 72 k-points, 10 steps) on 16 vCPUs (AMD EPYC), summing to 2.9 min.", "r²SCAN single point (13 atoms, 6×6×6 k-mesh, spin-polarised, light settings): 33 s on 16 vCPUs (AMD EPYC).", "r²SCAN single point with band energies, 5 runs (13 atoms, 432 k-points, spin-polarised): from 16 s (bands at 11 k-points) to 38 s (bands at 110 k-points) on 16 vCPUs (AMD EPYC), summing to 1.9 min.", "Together these used 2.6 vCPU-hours."]}}